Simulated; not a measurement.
{"formula": "LaHCl2", "space_group": "R3m", "property": "electric field gradients and quadrupole couplings", "method": {"name": "r²SCAN+rVV10", "program": "dft", "known_error": "In our tests on 74 crystals, 83 quadrupole couplings of various elements lay typically 10% from the measured ones, and within 25% four times in five, though small ones can be far off."}, "notes": ["The gradients are for atoms at rest. Vzz is the tensor's principal value of largest size. A coupling is the size of eQVzz/h, for the isotope's tabulated quadrupole moment Q (Stone, IAEA, INDC(NDS)-0833, 2021). A site's number counts its element's sites in the structure's order.", "Our tests had no ²H.", "The remaining notes are on the crystal's structure and ground state.", "The gap of a halide in r²SCAN+rVV10 is typically 25 to 35% too narrow, by our tests."], "values": {"sites": {"La": {"Vzz_1e21_V_per_m2": 12.0, "asymmetry": 0.0, "isotope": "139La", "quadrupole_coupling_size_MHz": 59.5, "highest_NQR_line_MHz": 12.8}, "H": {"Vzz_1e21_V_per_m2": -0.42, "asymmetry": 0.0, "isotope": "2H", "quadrupole_coupling_size_MHz": 0.029, "highest_NQR_line_MHz": 0.022}, "Cl1": {"Vzz_1e21_V_per_m2": -0.33, "asymmetry": 0.0, "Vzz_axis": "along c", "isotope": "35Cl", "quadrupole_coupling_size_MHz": 0.657, "highest_NQR_line_MHz": 0.328}, "Cl2": {"Vzz_1e21_V_per_m2": -0.24, "asymmetry": 0.0, "Vzz_axis": "along c", "isotope": "35Cl", "quadrupole_coupling_size_MHz": 0.479, "highest_NQR_line_MHz": 0.24}}}, "structure": {"cell": {"a": 4.036, "c": 19.238}, "sites": [["La", "3a", 0, 0, 0], ["H", "3a", 0, 0, 0.3334], ["Cl", "3a", 0, 0, 0.5745], ["Cl", "3a", 0, 0, 0.759]], "relaxed_in": "r²SCAN+rVV10", "starting_structure": "a calculated one from the Alexandria database"}, "ground_state": {"method": "r²SCAN+rVV10", "program": "dft", "energy_above_hull_meV_per_atom": 0, "magnetic_order": "none"}, "notes_on_the_results": {"notes": ["By Löwdin's projections, Cl1's p orbital along the axis of Vzz holds 1.80 electrons, and the two across it 1.80 each on average; Cl2's p orbital along the axis of Vzz holds 1.80 electrons, and the two across it 1.80 each on average. These counts move charge from anions to cations, so they compare only between sites with like neighbours, and to about 0.03 electron. In our tests an imbalance of under 0.2 electron followed the gradient poorly."]}, "run_times": {"this_property": ["r²SCAN+rVV10 single point with electric field gradients (4 atoms, 500 k-points): 15 s on 4 vCPUs (Intel Xeon).", "r²SCAN+rVV10 single point (4 atoms, 500 k-points): 15 s on 4 vCPUs (Intel Xeon).", "Together these used 2.0 vCPU-minutes."]}}